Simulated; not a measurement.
{"formula": "KUBr5", "space_group": "C2/c", "property": "Bader charges", "method": {"name": "r²SCAN+U (U = 1 eV on uranium), with Bader's analysis of the density", "program": "our DFT code", "known_error": "In our tests on over 100 crystals, our DFT code's and VASP's mean charges of an element differed by 0.01 e in the median, and by about 0.3 e at most, in perchlorates, where our DFT code's match a calculation with all the electrons."}, "notes": ["Sites are numbered by element in the order of the structure's list, and are given only where an element's atoms differ by 0.05 e or more.", "A Bader charge is not an oxidation state: in a salt it's usually smaller, and in an alloy it also counts how the atoms share the space.", "Our own script averages the atoms' charges, and gives any maximum of the density on a bond between two like atoms of a non-metal or metalloid to those atoms.", "The values leave out spin–orbit coupling.", "The remaining notes are on the crystal's structure and ground state.", "The ground state's moments on uranium are the spins alone, without the orbital moments that spin–orbit coupling brings. The real moments on uranium, and their order, may be quite different, or they may vanish.", "In our tests on UO₂, CeO₂ and CeF₃, the gap in r²SCAN+U was about 1 to 3 eV too narrow (against the measured gaps in Chen and Kaltsoyannis, J. Phys. Chem. C 126, 11426, 2022; Lukens et al., Chemical Science, 2023; and Itoh et al., Journal of Luminescence, 2009).", "With spin–orbit coupling a gap in r²SCAN+U is usually too narrow, so it needn't be nearer the real one than the gap without.", "r²SCAN+U can choose the wrong magnetic order, or give one to a crystal that really has none."], "caution": "The crystal's structure or ground state is in some doubt; see the notes after the results.", "structure": {"cell": {"a": 12.604, "b": 8.614, "c": 11.315, "beta": 113.63}, "sites": [["K", "4e", 0, 0.4712, 0.25], ["U", "4a", 0, 0, 0], ["Br", "4e", 0, 0.0782, 0.25], ["Br", "8f", 0.0873, 0.2948, 1.0042], ["Br", "8f", 0.2176, 0.1167, 0.6236]], "relaxed_in": "r²SCAN+U (U = 1 eV on uranium)", "starting_structure": "a calculated one from the Alexandria database"}, "values": {"mean_charges_e": {"K": 0.88, "U": 2.26, "Br": -0.63}, "charges_of_unlike_sites_e": {"Br1": -0.67, "Br2": -0.63, "Br3": -0.6}, "mean_basin_volumes_Å3": {"K": 23.3, "U": 20.4, "Br": 42.9}}, "ground_state": {"method": "r²SCAN+U", "program": "our DFT code", "energy_above_hull_meV_per_atom": 39, "magnetic_order": "antiferromagnetic", "kind_of_order_is_decided_in_this_method": false}, "notes_on_the_results": {"notes": ["The basins leave out 8% of the cell, where the density is under 0.001 electrons per bohr³.", "The remaining notes are on the crystal's structure and ground state.", "The magnetic order is undecided, since the lowest states are too close to rank with confidence.", "The gap depends on the order: in r²SCAN+U and on the same k-points, another state, with a net moment of 2.0 μB per formula unit, has a gap that is 0.14 eV narrower."]}, "run_times": {"this_property": ["Our DFT code, r²SCAN+U single point with Bader charges (14 atoms, 75 k-points, spin-polarised): 89 s on 16 vCPUs (Intel Xeon)."]}}